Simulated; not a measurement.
{"formula": "SrAuZn", "space_group": "P-6m2", "property": "Mössbauer parameters", "of": {"nucleus": "197Au"}, "method": {"name": "r²SCAN", "program": "dft", "known_error": "Those of linear gold(I) were 11 to 38% too small, and those of square-planar gold(III) up to 1.9 mm/s off, most of all where the measured one is near zero."}, "notes": ["Spin–orbit coupling is left out, which can move the gradients at and beside Au. In our tests it moved some heavy elements' by next to nothing, and Bi's in Bi₂Se₃ by over half.", "The line was fitted to shifts from −1.47 to +2.45 mm/s, so one outside that range may be further off."], "caution": "The crystal's structure or ground state is in some doubt; see the notes after the results.", "values": {"sites": {"Au": {"isomer_shift_mm_per_s": null, "quadrupole_splitting_mm_per_s": 2.72, "Vzz_1e21_V_per_m2": 25.6, "asymmetry": 0, "Vzz_axis": "along c"}}}, "structure": {"cell": {"a": 4.524, "c": 4.25}, "sites": [["Sr", "1a", 0, 0, 0], ["Au", "1d", "1/3", "2/3", 0.5], ["Zn", "1f", "2/3", "1/3", 0.5]], "relaxed_in": "r²SCAN", "starting_structure": "a calculated one from the Alexandria database"}, "ground_state": {"method": "r²SCAN", "program": "dft", "energy_above_hull_meV_per_atom": 0, "magnetic_order": "none"}, "notes_on_the_results": {"notes": ["The parameters are for atoms at rest. Velocities are for the γ ray of 77.3 keV. The splitting has the sign of eQVzz, for the ground level's tabulated quadrupole moment Q of +547 mb (Stone, IAEA, INDC(NDS)-0833, 2021).", "At Au the isomer shift comes out as +5.91 mm/s.", "By Löwdin's projections in the DFT code, Au's d orbitals hold 9.74 electrons, and dxy + dx²−y² − (dxz + dyz)/2 − dz² is −0.02, with z along the axis of Vzz. These counts move charge from anions to cations, so they compare only between sites with like neighbours, and to about 0.03 electron. A positive imbalance makes Vzz more positive, but uneven p orbitals, which aren't counted, often outweigh it.", "The isomer shift is against a source in Pt, from the density at the nucleus by a straight line that is fitted to the measured shifts of 12 sites. It misses those by nearly a fifth of their range, so the shift isn't given as a value.", "The remaining notes are on the crystal's structure and ground state.", "Learned potentials relaxed some other structures of this formula and put them higher, and DFT didn't calculate them, so one may still be lower."]}, "run_times": {"this_property": ["r²SCAN single point with electric field gradients (3 atoms, 16,250 k-points): 51 s on 4 vCPUs (Intel Xeon).", "r²SCAN single point with electric field gradients on a coarser k-mesh as a check (3 atoms, 6,156 k-points): 25 s on 4 vCPUs (Intel Xeon).", "r²SCAN single point (3 atoms, 3,600 k-points): 24 s on 4 vCPUs (Intel Xeon).", "Together these used 6.7 vCPU-minutes."]}}